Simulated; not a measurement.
{"material": "VNi₂Ga on GaAs(001)", "family": "metallic compounds on III–V and II–VI semiconductors", "design": {"semiconductor": "GaAs", "face": "(001)", "contact": "VNi2Ga"}, "name": "VNi₂Ga on GaAs(001)", "semiconductor": "GaAs", "semiconductor_face": "(001)", "contact": "VNi2Ga", "contact_structure": "relaxed from COD 1522462", "contact_space_group": "Fm-3m", "spin": "none, so any magnetic order is left out", "terminating_element": null, "segregated_element": null, "method": "Periodic cells of alternating semiconductor and contact, each with two interfaces and its own orientation of the contact, which takes the strain. The learned potential PET-MAD chose each cell's endings and arrangement. Our DFT code then relaxed all but the semiconductor's middle in r²SCAN (PAW, 480 eV). A barrier joins r²SCAN's Fermi level to the bulk's HSE06 band edges through the electrostatic potential in that middle, with spin–orbit coupling in the valence edge. It and the interface energy are means of the cell's two interfaces. The interface energy is against the bulk semiconductor and the strained contact, whose strain energy is the learned potential's, at the chemical potentials given, which are in the middle of any range that is left free, and against the pure element for any added atoms. That with no reservoir has each cell at the potentials that favour it least, of those that the two crystals allow. A relaxation has settled once its forces are under 0.12 eV/Å and the next step promises under 0.03 eV, or once they are under 0.35 eV/Å and two steps have gained under 0.03 eV.", "check_against_measurements": {"summary": "This method failed its comparison with measurements on such contacts. Against 47 published barriers of cleanly laid contacts on III–V crystals, nearly all pure metals and two on an antimony-covered face, it was 0.30 eV off (root mean square), and 0.19 eV too low on average. The difference between two contacts on one crystal was 0.22 eV off, which is worse than the 0.17 eV of predicting none, though the difference between two semiconductors under one metal did beat that. These compounds, the ordered alloys and interface energies are unchecked. So these values are this method's, and aren't known to be a real contact's.", "properties": {}}, "notes": ["with one cell, the barrier is that of the arrangement found, and another search could give a different one", "arsenic's chemical potential is against its layers as r²SCAN relaxed them, which lie much further apart than in grey arsenic", "every interface is clean and at 0 K; the search lets the outer 3 to 4 Å of each crystal mix, which for a reactive metal can take up most or all of the contact, as that may be only 11 Å thick", "the search is short and can miss the lowest arrangement, and the barriers have no image lowering or band bending", "the k-mesh is shifted to leave out the zone's centre, so states at a band's very edge aren't sampled; a negative barrier means that the Fermi level lies in the band, and its size is rough", "VASP supplied the band edges' small steps from the k-mesh to the true extrema, and the spin–orbit shift"], "electron_barrier_eV": 0.53, "hole_barrier_eV": 0.69, "hse06_band_gap_eV": 1.23, "interface_energy_J_per_m2": 0.53, "interface_energy_with_no_reservoir_J_per_m2": 0.96, "values_are": "means over the cells", "cells_without_a_result": 0, "barrier_standard_error_eV": 0.14, "barrier_standard_error_is": "from the 0.14 eV by which such a contact's cells usually scatter", "chemical_potentials_against_the_elements_eV": {"Ga": -0.45, "As": -0.45, "V": -0.38, "Ni": -0.19}, "cells": [{"contact_face": "(100)", "contact_strains_percent": [-1.2, -1.2], "area_angstrom2": 64.3, "formula": "As36Ga48Ni36V16", "electron_barrier_eV": 0.53, "hole_barrier_eV": 0.69, "interface_energy_J_per_m2": 0.53, "k_mesh": [4, 4, 1], "largest_force_eV_per_angstrom": 0.086, "relaxation_settled": true, "thickest_mixed_layer_angstrom": 0.0, "contact_atoms": 68, "contact_atoms_over_3.6_angstrom_from_the_semiconductors": 48, "structure_from_the_learned_potential": {"lattice_angstrom": [[8.019, 0.0, 0.0], [0.0, 8.019, 0.0], [-2.005, 2.015, 36.735]], "species": ["Ni", "Ni", "Ni", "Ni", "Ni", "Ni", "Ni", "Ni", "Ga", "Ga", "V", "V", "V", "V", "Ga", "Ga", "Ni", "Ni", "Ni", "Ni", "Ni", "Ni", "As", "As", "As", "As", "Ga", "Ga", "Ga", "Ga", "As", "As", "As", "As", "Ga", "Ga", "Ga", "Ga", "As", "As", "As", "As", "Ga", "Ga", "Ga", "Ga", "As", "As", "As", "As", "Ga", "Ga", "Ga", "Ga", "As", "As", "As", "As", "Ga", "Ga", "Ga", "Ga", "As", "As", "As", "As", "Ga", "Ga", "Ga", "Ga", "As", "As", "As", "As", "Ga", "Ga", "Ga", "Ga", "As", "As", "As", "As", "Ga", "Ga", "Ga", "Ga", "As", "As", "As", "As", "Ni", "Ni", "Ni", "Ni", "Ni", "Ni", "Ga", "Ga", "V", "V", "V", "V", "Ga", "Ga", "Ni", "Ni", "Ni", "Ni", "Ni", "Ni", "Ni", "Ni", "V", "V", "V", "V", "Ga", "Ga", "Ga", "Ga", "Ni", "Ni", "Ni", "Ni", "Ni", "Ni", "Ni", "Ni", "V", "V", "V", "V", "Ga", "Ga", "Ga", "Ga"], "cartesian_positions_angstrom": [[0.019, 8.01, -15.456], [3.999, 4.002, -15.454], [3.999, 8.004, -15.452], [0.017, 4.01, -15.453], [6.016, 1.99, -15.438], [6.016, 5.999, -15.429], [2.006, 6.0, -15.394], [2.007, 1.988, -15.394], [2.007, 3.995, -14.003], [2.006, 8.004, -14.001], [7.943, 1.998, -13.979], [7.944, 6.009, -13.976], [4.087, 1.994, -13.977], [4.086, 6.003, -13.975], [6.018, 8.008, -13.943], [6.017, 3.994, -13.942], [4.001, 8.011, -12.671], [0.016, 4.005, -12.671], [0.016, 8.016, -12.669], [4.0, 4.001, -12.67], [2.003, 1.99, -12.571], [2.003, 5.999, -12.565], [7.902, 6.008, -11.427], [4.125, 6.004, -11.426], [7.903, 2.0, -11.427], [4.124, 1.993, -11.427], [2.003, 2.001, -9.999], [2.003, 6.011, -9.998], [6.014, 1.998, -9.841], [6.014, 6.008, -9.839], [2.007, 4.005, -8.573], [2.007, 8.015, -8.573], [6.018, 4.003, -8.465], [6.018, 8.013, -8.465], [3.976, 4.009, -7.094], [0.039, 4.009, -7.094], [3.976, -0.001, -7.095], [0.039, -0.001, -7.094], [4.002, 6.013, -5.679], [4.002, 2.003, -5.68], [8.028, 6.013, -5.678], [8.027, 2.002, -5.678], [6.015, 2.005, -4.253], [6.015, 6.015, -4.253], [2.005, 2.005, -4.253], [2.005, 6.015, -4.253], [6.015, 4.01, -2.835], [6.015, 0.0, -2.835], [2.005, 4.01, -2.835], [2.005, 0.0, -2.835], [0.0, 0.0, -1.418], [0.0, 4.01, -1.418], [4.01, 0.0, -1.418], [4.01, 4.01, -1.418], [0.0, 2.005, 0.0], [0.0, 6.015, 0.0], [4.01, 2.005, 0.0], [4.01, 6.015, 0.0], [2.005, 6.015, 1.418], [2.005, 2.005, 1.418], [6.015, 6.015, 1.418], [6.015, 2.005, 1.418], [2.005, 0.0, 2.835], [2.005, 4.01, 2.835], [6.015, 0.0, 2.835], [6.015, 4.01, 2.835], [4.01, 4.01, 4.253], [4.01, 0.0, 4.253], [8.019, 4.01, 4.253], [8.019, 0.0, 4.253], [4.009, 6.007, 5.677], [4.009, 2.012, 5.677], [8.019, 6.006, 5.677], [8.019, 2.012, 5.677], [2.004, 2.043, 7.093], [6.013, 2.043, 7.093], [2.004, 5.981, 7.093], [6.014, 5.98, 7.093], [2.002, 0.002, 8.461], [6.012, 0.001, 8.461], [2.003, 4.011, 8.57], [6.013, 4.011, 8.57], [8.015, 0.003, 9.835], [4.006, 0.003, 9.835], [4.008, 4.012, 9.996], [-0.001, 4.011, 9.996], [0.001, 6.131, 11.424], [0.004, 1.89, 11.425], [4.009, 6.132, 11.424], [4.014, 1.889, 11.424], [4.012, 4.011, 12.563], [8.018, 4.011, 12.566], [6.013, 5.999, 12.667], [2.002, 6.0, 12.669], [6.018, 2.014, 12.67], [2.008, 2.01, 12.669], [6.016, 8.015, 13.94], [2.002, 8.015, 13.944], [0.0, 1.925, 13.973], [-0.004, 6.089, 13.974], [4.01, 1.925, 13.971], [4.008, 6.089, 13.972], [2.004, 4.005, 13.996], [6.015, 4.008, 14.0], [0.002, 4.004, 15.393], [4.008, 4.005, 15.388], [4.01, 8.015, 15.431], [-0.003, 8.015, 15.438], [2.009, 5.996, 15.447], [2.013, 2.017, 15.45], [6.015, 2.016, 15.449], [6.011, 6.002, 15.452], [6.005, 4.008, 16.909], [6.005, 8.02, 16.917], [2.013, 4.007, 16.91], [2.01, 8.017, 16.914], [4.009, 5.994, 16.903], [4.013, 2.017, 16.903], [0.002, 5.994, 16.888], [0.002, 2.016, 16.89], [6.022, 6.011, 18.363], [6.023, 2.015, 18.369], [2.0, 6.008, 18.368], [2.004, 2.009, 18.366], [0.002, 4.007, 18.365], [0.002, 8.015, 18.324], [4.012, 4.007, 18.409], [4.009, 8.017, 18.364], [4.009, 1.995, 19.818], [4.01, 6.021, 19.817], [0.002, 1.995, 19.821], [-0.001, 6.02, 19.822], [1.99, 4.007, 19.843], [1.991, 8.018, 19.83], [6.032, 4.013, 19.844], [6.03, 8.02, 19.828]]}, "structure_relaxed_in_r2scan": {"lattice_angstrom": [[8.019, 0.0, 0.0], [0.0, 8.019, 0.0], [-2.006, 2.011, 36.74]], "species": ["Ni", "Ni", "Ni", "Ni", "Ni", "Ni", "Ni", "Ni", "Ga", "Ga", "V", "V", "V", "V", "Ga", "Ga", "Ni", "Ni", "Ni", "Ni", "Ni", "Ni", "As", "As", "As", "As", "Ga", "Ga", "Ga", "Ga", "As", "As", "As", "As", "Ga", "Ga", "Ga", "Ga", "As", "As", "As", "As", "Ga", "Ga", "Ga", "Ga", "As", "As", "As", "As", "Ga", "Ga", "Ga", "Ga", "As", "As", "As", "As", "Ga", "Ga", "Ga", "Ga", "As", "As", "As", "As", "Ga", "Ga", "Ga", "Ga", "As", "As", "As", "As", "Ga", "Ga", "Ga", "Ga", "As", "As", "As", "As", "Ga", "Ga", "Ga", "Ga", "As", "As", "As", "As", "Ni", "Ni", "Ni", "Ni", "Ni", "Ni", "Ga", "Ga", "V", "V", "V", "V", "Ga", "Ga", "Ni", "Ni", "Ni", "Ni", "Ni", "Ni", "Ni", "Ni", "V", "V", "V", "V", "Ga", "Ga", "Ga", "Ga", "Ni", "Ni", "Ni", "Ni", "Ni", "Ni", "Ni", "Ni", "V", "V", "V", "V", "Ga", "Ga", "Ga", "Ga"], "cartesian_positions_angstrom": [[0.004, 8.013, -15.411], [4.008, 4.001, -15.411], [4.009, 8.009, -15.412], [0.003, 4.005, -15.412], [6.015, 1.993, -15.439], [6.014, 6.003, -15.421], [2.005, 6.005, -15.363], [2.006, 1.995, -15.391], [2.005, 3.994, -13.992], [2.006, 8.017, -13.992], [7.976, 1.998, -13.984], [7.969, 6.006, -13.98], [4.054, 1.995, -13.984], [4.06, 6.006, -13.981], [6.016, 8.012, -13.962], [6.015, 3.995, -13.961], [4.014, 8.012, -12.713], [-0.003, 4.001, -12.713], [-0.003, 8.014, -12.714], [4.014, 3.999, -12.714], [2.006, 1.998, -12.537], [2.006, 6.008, -12.551], [7.904, 6.008, -11.426], [4.127, 6.005, -11.427], [7.903, 1.998, -11.425], [4.128, 1.996, -11.426], [2.005, 1.998, -10.007], [2.005, 6.008, -10.012], [6.015, 2.0, -9.855], [6.015, 6.01, -9.857], [2.006, 4.005, -8.569], [2.006, 8.013, -8.569], [6.016, 4.006, -8.465], [6.015, 8.015, -8.466], [3.976, 4.007, -7.096], [0.036, 4.007, -7.096], [3.976, -0.003, -7.096], [0.036, -0.003, -7.096], [4.003, 6.012, -5.673], [4.003, 2.003, -5.674], [8.026, 6.012, -5.673], [8.027, 2.002, -5.674], [6.015, 2.005, -4.253], [6.015, 6.015, -4.253], [2.005, 2.005, -4.253], [2.005, 6.015, -4.253], [6.015, 4.01, -2.835], [6.015, 0.0, -2.835], [2.005, 4.01, -2.835], [2.005, 0.0, -2.835], [0.0, 0.0, -1.418], [0.0, 4.01, -1.418], [4.01, 0.0, -1.418], [4.01, 4.01, -1.418], [0.0, 2.005, 0.0], [0.0, 6.015, 0.0], [4.01, 2.005, 0.0], [4.01, 6.015, 0.0], [2.005, 6.015, 1.418], [2.005, 2.005, 1.418], [6.015, 6.015, 1.418], [6.015, 2.005, 1.418], [2.005, 0.0, 2.835], [2.005, 4.01, 2.835], [6.015, 0.0, 2.835], [6.015, 4.01, 2.835], [4.01, 4.01, 4.253], [4.01, 0.0, 4.253], [8.019, 4.01, 4.253], [8.019, 0.0, 4.253], [4.009, 6.008, 5.672], [4.009, 2.012, 5.672], [8.019, 6.008, 5.673], [8.019, 2.012, 5.673], [2.005, 2.039, 7.095], [6.014, 2.039, 7.094], [2.005, 5.979, 7.095], [6.014, 5.979, 7.094], [2.004, -0.0, 8.464], [6.013, -0.0, 8.464], [2.005, 4.009, 8.568], [6.013, 4.009, 8.567], [8.018, -0.001, 9.853], [4.008, -0.001, 9.855], [4.009, 4.009, 10.01], [-0.001, 4.009, 10.004], [-0.001, 6.131, 11.423], [0.001, 1.885, 11.423], [4.01, 6.13, 11.424], [4.01, 1.887, 11.424], [4.01, 4.008, 12.548], [8.02, 4.008, 12.53], [6.016, 6.017, 12.711], [2.003, 6.016, 12.71], [6.016, 1.999, 12.71], [2.004, 1.998, 12.711], [6.017, 8.018, 13.959], [2.0, 8.016, 13.959], [0.0, 1.958, 13.98], [-0.0, 6.055, 13.981], [4.01, 1.952, 13.977], [4.009, 6.062, 13.978], [1.997, 4.007, 13.988], [6.023, 4.008, 13.989], [0.001, 4.006, 15.392], [4.01, 4.008, 15.359], [4.009, 8.018, 15.418], [-0.002, 8.017, 15.436], [2.005, 6.008, 15.408], [2.006, 2.005, 15.407], [6.015, 2.006, 15.408], [6.013, 6.011, 15.407], [6.007, 4.009, 16.903], [6.004, 8.017, 16.913], [2.014, 4.007, 16.902], [2.014, 8.017, 16.914], [4.009, 5.993, 16.891], [4.01, 2.022, 16.891], [-0.001, 5.994, 16.886], [0.001, 2.019, 16.886], [6.013, 6.015, 18.368], [6.015, 2.004, 18.368], [2.005, 6.012, 18.368], [2.006, 2.001, 18.368], [0.0, 4.007, 18.367], [-0.0, 8.016, 18.319], [4.011, 4.007, 18.419], [4.009, 8.017, 18.368], [4.01, 1.992, 19.823], [4.009, 6.022, 19.824], [-0.0, 1.995, 19.834], [-0.0, 6.02, 19.834], [1.987, 4.007, 19.85], [1.985, 8.016, 19.846], [6.033, 4.01, 19.851], [6.032, 8.019, 19.846]]}}], "notes_on_the_results": {"notes": ["the search could add or remove atoms at the chemical potentials given, as if from a reservoir, and the interface energy includes what that gained; had the two crystals been their only source, with pure elements left over, the same cells would give 0.96 J/m², or less if those elements reacted in turn", "the calculated gap is 0.2 to 0.4 eV narrower than the measured one"]}, "run_times": ["structure search with the learned potential PET-MAD, 2 runs (136 to 176 atoms): 725 to 1,038 s each on 16 vCPUs (AMD EPYC).", "r²SCAN relaxation in our DFT code (136 atoms): 164 s on 16 vCPUs (Intel Xeon).", "r²SCAN single point in our DFT code (136 atoms): 1,500 s on 16 vCPUs (AMD EPYC)."]}